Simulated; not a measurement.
{"formula": "Ca3ZnIn12", "space_group": "P4/mmm", "property": "plasma frequency and Fermi velocity", "method": {"name": "r²SCAN", "program": "The DFT code and BoltzTraP2 26.3.1", "known_error": "In our tests on 28 metals, its plasma frequencies missed the measured ones by 13% in the median and were mostly too high, most of all in the magnets Fe and FeSn, at 1.7 and 2.6 times the measured."}, "notes": ["BoltzTraP2 interpolated the bands from 2400 irreducible k-points. The sums over the Fermi surface are at 300 K, without spin–orbit coupling. The plasma frequency is Drude's, unscreened. All electrons are taken to have one mean free path λ, which isn't calculated. Correlations that make electrons heavier are left out."], "structure": {"cell": {"a": 4.648, "c": 18.664}, "sites": [["Ca", "1a", 0, 0, 0], ["Ca", "2g", 0, 0, 0.2567], ["Zn", "1b", 0, 0, 0.5], ["In", "1c", 0.5, 0.5, 0], ["In", "1d", 0.5, 0.5, 0.5], ["In", "2h", 0.5, 0.5, 0.2476], ["In", "4i", 0, 0.5, 0.1276], ["In", "4i", 0, 0.5, 0.3866]], "relaxed_in": "r²SCAN", "starting_structure": "a calculated one from the Alexandria database"}, "values": {"plasma_frequency_eV": 5.84, "rms_fermi_velocity_1e5_m_per_s": 8.9, "resistivity_times_mean_free_path_1e-16_ohm_m2": 13.7, "lowest_plasma_frequency_eV": 4.41, "highest_plasma_frequency_eV": 6.43, "resistivity_times_mean_free_path_along_best_axis_1e-16_ohm_m2": 11.6, "resistivity_times_mean_free_path_along_worst_axis_1e-16_ohm_m2": 22.0}, "ground_state": {"method": "r²SCAN", "program": "dft", "energy_above_hull_meV_per_atom": 68, "magnetic_order": "none"}, "notes_on_the_results": {"notes": ["The plasma frequency is 6.43 eV in the ab plane and 4.41 along c, with a root mean square of 5.84. On their own k-mesh, these sums have 0.41 states per eV and atom at the Fermi level.", "The resistivity times λ is 11.6 × 10⁻¹⁶ Ω m² in the ab plane and 22.0 along c, with a harmonic mean of 13.7."]}, "run_times": {"this_property": ["r²SCAN single point with band energies, 12 runs (16 atoms, 144 k-points): from 11 s (bands at 30 k-points) to 2.6 min (bands at 1,200 k-points) on 16 vCPUs, summing to 12 min.", "BoltzTraP2, band interpolation and Boltzmann transport, 6 runs (16 atoms): from 5 s (9 bands, 30 irreducible k-points) to 47 s (10 bands, 2,400 irreducible k-points) on 4 vCPUs (Intel Xeon), summing to 91 s.", "Together these used 3.2 vCPU-hours."]}}